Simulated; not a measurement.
{"material": "amorphous SiO₂/largely crystalline HfO₂ with an oxide layer of 50% Al and 50% Na", "family": "dipole layers between amorphous silica and largely crystalline hafnia", "design": {"dopant": "Na", "codopant": "Al", "share": 50}, "added_cations_1e14_per_cm2": {"Al": 3.63, "Na": 3.63}, "method": "Learned potentials made this structure. NEP89 quenched the two films, and PET-MAD relaxed them, and then, with every mass set to 25 u, melted the middle of the stack at 5000 K, held it at 3200 K for 4.5 ps, cooled it to 1400 K in 9 ps and then to 100 K, and relaxed it. r²SCAN at 500 eV (PAW, Γ point, dipole correction) then relaxed it for up to 12 steps, towards 0.12 eV/Å. Atoms tagged 0 stayed where the potentials put them, and those tagged 2 moved as one body. The undoped stacks' and crystalline oxides' values were calculated beforehand in the DFT code, with the same PAW files. A threshold shift is the vacuum step of a blank, which is the same stack with a layer of HfO₂, less this stack's.", "check_against_measurements": "This method missed its check: for six elements, differences between mean shifts were 0.32 V off, where 0.25 was allowed and predicting no change gives 0.44. That supports a large change's direction, and not its size. The other quantities are unchecked. Measured with Al alone, in other stacks: +40 mV for each 10¹⁴/cm² (Suarez-Segovia et al., IEEE Electron Device Letters), and +0.12 V for 0.56 nm of its oxide (Zheng et al., IEEE Transactions on Electron Devices, 2022). No measured shift was compared for Na.", "limits": "There is no silicon channel, gate metal or fixed charge, and the layer was put at the interface by hand. The potentials have no explicit long-range electrostatics. PET-MAD's energies favour large dipoles more than r²SCAN's do, so it probably exaggerates differences between layers. The slab's free faces can set its gap. The melt's height is fixed by an assumed volume for each oxide, which the added thickness mostly repeats.", "note": "This is one small glass. Its step scatters from glass to glass by 0.6 to 1.2 V, depending on the layer, so only the mean of many is a prediction. A state's shares are as the DFT code divides it among the atoms, and another division would give other shares.", "zero_of_the_shifts": "The blank only adds HfO₂ to HfO₂, which should shift nothing, yet its vacuum step lies 0.26 ± 0.05 V from that of the stack with no layer, for an unknown cause. So the zero of these shifts is unsure by about that much, and those from the blank were mostly more negative than the measured ones.", "threshold_shift_of_all_cells_V": {"mean": -0.811, "standard_error": 0.077, "cells": 125, "mean_from_the_stack_with_no_layer": -0.545}, "r2SCAN": {"vacuum_step_hafnia_less_silica_eV": 0.65, "slab_gap_eV": 3.44, "highest_filled_state_shares": {"O": 0.95, "Si": 0.0, "Hf": 0.05, "Al": 0.0, "Na": 0.0}, "lowest_empty_state_shares": {"O": 0.68, "Si": 0.26, "Hf": 0.0, "Al": 0.01, "Na": 0.05}, "threshold_shift_V": -1.648, "largest_force_left_eV_per_angstrom": 0.084, "dopants": {"Al": {"effective_coordination_number": 3.76, "oxygen_bond_angstrom": 1.774, "share_of_its_oxygens_on_Si": 0.46, "share_of_its_oxygens_on_Hf": 0.46}, "Na": {"effective_coordination_number": 3.96, "oxygen_bond_angstrom": 2.423, "share_of_its_oxygens_on_Si": 0.44, "share_of_its_oxygens_on_Hf": 0.5}}, "Si_O_Si_bridges": 45, "oxygens_on_one_Si": 6, "O_O_bonds": 0}, "structure_from_the_learned_potentials": {"cell_angstrom": [10.5, 10.5, 29.0], "elements": "O O Si Si Si Si O Si O O O Si O O O O O O O O Si Si Si Si O O O O O O O Si O O O O O O Si O Si O O O Si Si Si Si O O Si Si Si O O O Si O O O O O O Si Si Si O O O O O O Hf O O O Hf O Hf O O Hf Hf O Hf O O O O Hf O Hf Hf O O O O O O O O O O O O O O O O Hf O O Hf Hf O Hf O O O O Hf Hf Hf O Hf Hf Hf Hf O O O O O O Hf O O O O Hf Hf O O Hf O Al O O Na Na Al O Al O Na O O O Na Al", "tags": "0100001111100111010100100100001000100110110110111110111110110001001100001121112222212221222111221122212121111112122221121212122112112221121121211111111111111111", "positions_angstrom": [[1.488, 1.186, 7.298], [3.496, 1.151, 10.599], [5.208, 3.607, 6.642], [2.001, 6.512, 8.863], [0.108, 1.765, 7.992], [2.524, 10.424, 7.072], [8.258, 3.63, 12.122], [6.775, 0.255, 12.605], [3.213, 3.215, 12.066], [5.426, 9.934, 12.971], [6.351, 1.77, 12.227], [10.142, 4.735, 8.292], [2.964, 9.984, 8.591], [9.469, 8.613, 10.937], [4.769, 9.396, 10.397], [7.885, 0.236, 13.745], [0.076, 7.246, 5.498], [0.071, 9.744, 13.38], [6.92, 10.474, 6.51], [6.058, 7.513, 12.164], [5.449, 0.636, 6.844], [6.545, 5.991, 6.784], [4.15, 4.526, 11.907], [3.738, 6.014, 6.507], [5.057, 3.62, 8.258], [6.847, 4.029, 10.152], [7.717, 6.801, 6.028], [5.443, 2.107, 6.165], [2.614, 6.814, 5.674], [1.752, 9.341, 6.14], [2.382, 7.052, 10.293], [5.653, 4.68, 9.322], [9.348, 0.839, 7.483], [1.266, 7.563, 7.867], [7.194, 9.95, 11.231], [9.539, 5.99, 7.472], [3.376, 6.123, 8.092], [3.572, 8.238, 12.382], [8.165, 4.639, 10.853], [9.103, 8.836, 6.613], [5.034, 8.775, 11.898], [0.601, 1.866, 9.492], [10.342, 3.314, 7.512], [9.278, 0.625, 10.537], [6.838, 3.182, 12.859], [9.23, 7.217, 6.428], [2.742, 1.652, 11.996], [7.471, 6.893, 12.821], [4.479, 5.008, 10.389], [9.36, 4.496, 9.741], [0.357, 0.899, 10.755], [4.172, 0.146, 9.469], [2.556, 7.119, 11.896], [7.285, 5.882, 14.054], [8.102, 6.121, 11.478], [1.041, 7.53, 12.342], [0.242, 8.898, 11.958], [7.96, 9.428, 8.708], [1.082, 1.882, 11.816], [1.085, 9.958, 11.0], [6.523, 4.466, 6.216], [3.907, 4.44, 6.079], [3.986, 0.092, 6.325], [8.454, 9.722, 10.277], [1.427, 7.761, 6.25], [8.323, 10.082, 7.281], [5.536, 4.215, 12.666], [3.085, 5.672, 12.444], [5.176, 6.732, 6.317], [1.083, 5.178, 8.903], [6.45, 5.825, 8.434], [5.37, 0.556, 8.464], [7.457, 1.816, 19.4], [1.873, 3.972, 16.048], [7.462, 4.272, 21.679], [4.152, 8.466, 17.641], [5.706, 9.648, 18.301], [9.198, 5.655, 19.871], [7.463, 8.052, 23.058], [0.467, 6.806, 21.477], [3.962, 4.277, 21.689], [5.713, 5.388, 21.963], [3.96, 8.055, 23.064], [2.008, 8.106, 18.911], [5.713, 0.144, 21.971], [0.462, 4.276, 21.689], [9.212, 1.507, 23.451], [7.454, 3.144, 17.836], [2.211, 1.511, 23.458], [3.962, 2.807, 23.082], [5.712, 1.509, 23.449], [0.488, 6.832, 19.398], [7.472, 7.048, 19.326], [2.1, 2.914, 19.333], [2.212, 9.204, 23.495], [2.212, 3.956, 23.502], [9.18, 4.179, 15.927], [2.275, 0.413, 19.762], [9.209, 3.952, 23.5], [0.465, 9.53, 21.679], [3.955, 1.558, 21.496], [9.409, 8.078, 19.065], [2.211, 6.761, 23.442], [7.365, 0.469, 17.809], [7.461, 1.554, 21.493], [9.224, 2.914, 19.691], [3.931, 5.744, 17.792], [5.698, 5.696, 19.759], [7.565, 5.674, 17.919], [5.77, 4.382, 18.107], [0.438, 0.016, 17.993], [3.95, 6.806, 21.478], [9.01, 9.694, 17.882], [0.464, 8.054, 23.063], [5.714, 9.2, 23.49], [2.212, 0.15, 21.976], [7.462, 9.526, 21.672], [5.718, 0.41, 19.877], [4.065, 3.214, 17.76], [3.961, 9.531, 21.679], [2.406, 9.807, 17.735], [0.462, 2.807, 23.083], [3.934, 1.856, 19.352], [9.214, 6.757, 23.43], [0.412, 1.61, 19.311], [9.212, 5.387, 21.962], [2.212, 5.394, 21.967], [3.918, 7.08, 19.286], [4.085, 0.502, 17.833], [5.715, 3.953, 23.501], [7.148, 3.062, 14.405], [7.266, 8.43, 17.777], [5.71, 6.76, 23.429], [0.464, 1.559, 21.496], [7.462, 2.805, 23.079], [2.283, 5.692, 19.839], [9.123, 0.369, 19.783], [9.211, 9.197, 23.488], [0.46, 5.466, 17.948], [9.163, 4.297, 18.168], [9.214, 0.144, 21.972], [5.66, 8.193, 19.706], [7.461, 6.8, 21.475], [2.331, 4.404, 17.937], [0.052, 2.752, 17.603], [1.374, 0.425, 14.488], [0.337, 1.771, 14.879], [5.946, 4.707, 16.117], [5.177, 6.862, 16.012], [8.225, 1.549, 15.694], [7.498, 4.59, 15.268], [2.755, 0.844, 13.368], [8.968, 9.441, 14.245], [9.204, 9.591, 15.93], [0.921, 4.084, 11.194], [5.706, 2.916, 19.653], [8.447, 8.051, 13.357], [2.04, 10.011, 15.82], [4.126, 3.26, 15.438], [0.291, 3.189, 15.877]]}, "structure_after_r2SCAN": {"cell_angstrom": [10.5, 10.5, 29.0], "elements": "O O Si Si Si Si O Si O O O Si O O O O O O O O Si Si Si Si O O O O O O O Si O O O O O O Si O Si O O O Si Si Si Si O O Si Si Si O O O Si O O O O O O Si Si Si O O O O O O Hf O O O Hf O Hf O O Hf Hf O Hf O O O O Hf O Hf Hf O O O O O O O O O O O O O O O O Hf O O Hf Hf O Hf O O O O Hf Hf Hf O Hf Hf Hf Hf O O O O O O Hf O O O O Hf Hf O O Hf O Al O O Na Na Al O Al O Na O O O Na Al", "tags": "0100001111100111010100100100001000100110110110111110111110110001001100001121112222212221222111221122212121111112122221121212122112112221121121211111111111111111", "positions_angstrom": [[1.488, 1.186, 7.298], [3.501, 1.18, 10.565], [5.208, 3.607, 6.642], [2.001, 6.512, 8.863], [0.108, 1.765, 7.992], [2.524, 10.424, 7.072], [8.236, 3.67, 12.097], [6.746, 0.29, 12.518], [3.137, 3.278, 11.964], [5.397, 9.98, 12.92], [6.336, 1.799, 12.101], [10.142, 4.735, 8.292], [2.964, 9.984, 8.591], [9.47, 8.59, 10.848], [4.737, 9.39, 10.376], [7.872, 0.28, 13.627], [0.076, 7.246, 5.498], [0.022, 9.79, 13.246], [6.92, 10.474, 6.51], [5.992, 7.529, 12.115], [5.449, 0.636, 6.844], [6.545, 5.991, 6.784], [4.117, 4.56, 11.862], [3.738, 6.014, 6.507], [5.057, 3.62, 8.258], [6.844, 3.982, 10.106], [7.717, 6.801, 6.028], [5.443, 2.107, 6.165], [2.614, 6.814, 5.674], [1.752, 9.341, 6.14], [2.392, 7.072, 10.278], [5.653, 4.68, 9.322], [9.348, 0.839, 7.483], [1.266, 7.563, 7.867], [7.156, 9.947, 11.166], [9.539, 5.99, 7.472], [3.376, 6.123, 8.092], [3.52, 8.293, 12.375], [8.134, 4.649, 10.812], [9.103, 8.836, 6.613], [4.99, 8.8, 11.884], [0.58, 1.859, 9.488], [10.342, 3.314, 7.512], [9.261, 0.62, 10.55], [6.801, 3.19, 12.8], [9.23, 7.217, 6.428], [2.73, 1.694, 11.945], [7.426, 6.914, 12.726], [4.478, 5.056, 10.357], [9.35, 4.495, 9.725], [0.344, 0.884, 10.743], [4.172, 0.146, 9.469], [2.533, 7.152, 11.886], [7.264, 5.866, 13.907], [8.018, 6.156, 11.35], [1.005, 7.528, 12.296], [0.224, 8.897, 11.88], [7.96, 9.428, 8.708], [1.064, 1.872, 11.79], [1.084, 9.94, 10.912], [6.523, 4.466, 6.216], [3.907, 4.44, 6.079], [3.986, 0.092, 6.325], [8.444, 9.72, 10.263], [1.427, 7.761, 6.25], [8.323, 10.082, 7.281], [5.494, 4.21, 12.595], [3.09, 5.718, 12.428], [5.176, 6.732, 6.317], [1.083, 5.178, 8.903], [6.45, 5.825, 8.434], [5.37, 0.556, 8.464], [7.306, 1.91, 19.14], [1.756, 4.08, 15.775], [7.314, 4.369, 21.419], [4.006, 8.541, 17.41], [5.564, 9.73, 18.057], [9.042, 5.738, 19.599], [7.314, 8.15, 22.798], [0.319, 6.904, 21.216], [3.814, 4.375, 21.428], [5.564, 5.486, 21.702], [3.812, 8.153, 22.804], [1.855, 8.187, 18.681], [5.564, 0.242, 21.71], [0.314, 4.374, 21.428], [9.064, 1.604, 23.191], [7.314, 3.239, 17.552], [2.063, 1.609, 23.198], [3.814, 2.905, 22.822], [5.564, 1.606, 23.188], [0.342, 6.912, 19.153], [7.32, 7.118, 19.061], [1.958, 3.003, 19.098], [2.064, 9.301, 23.235], [2.064, 4.054, 23.241], [9.086, 4.26, 15.696], [2.145, 0.502, 19.504], [9.06, 4.05, 23.24], [0.317, 9.628, 21.418], [3.806, 1.656, 21.235], [9.265, 8.158, 18.857], [2.062, 6.859, 23.182], [7.234, 0.554, 17.558], [7.312, 1.652, 21.233], [9.075, 3.005, 19.429], [3.767, 5.828, 17.542], [5.558, 5.792, 19.48], [7.427, 5.763, 17.612], [5.609, 4.462, 17.859], [0.301, 0.12, 17.778], [3.802, 6.904, 21.218], [8.88, 9.775, 17.716], [0.316, 8.151, 22.803], [5.566, 9.297, 23.23], [2.064, 0.247, 21.716], [7.314, 9.624, 21.412], [5.572, 0.511, 19.612], [3.908, 3.298, 17.518], [3.812, 9.628, 21.418], [2.266, 9.883, 17.546], [0.314, 2.904, 22.823], [3.794, 1.938, 19.102], [9.065, 6.854, 23.17], [0.277, 1.712, 19.074], [9.064, 5.485, 21.702], [2.064, 5.491, 21.707], [3.773, 7.164, 19.044], [3.941, 0.587, 17.579], [5.567, 4.051, 23.241], [7.052, 3.055, 14.345], [7.134, 8.517, 17.553], [5.562, 6.857, 23.169], [0.316, 1.656, 21.236], [7.314, 2.902, 22.819], [2.133, 5.773, 19.573], [8.971, 0.467, 19.535], [9.063, 9.295, 23.228], [0.316, 5.56, 17.688], [9.033, 4.393, 17.93], [9.065, 0.241, 21.711], [5.512, 8.287, 19.462], [7.312, 6.898, 21.214], [2.178, 4.489, 17.7], [-0.049, 2.859, 17.364], [1.297, 0.506, 14.364], [0.249, 1.85, 14.672], [5.733, 4.777, 15.856], [4.856, 6.898, 15.785], [8.2, 1.592, 15.581], [7.366, 4.625, 15.182], [2.763, 0.918, 13.327], [8.93, 9.47, 14.12], [9.153, 9.622, 15.779], [0.793, 4.109, 11.393], [5.566, 3.016, 19.386], [8.396, 8.087, 13.223], [1.912, 10.01, 15.623], [3.969, 3.252, 15.258], [0.181, 3.291, 15.649]]}, "run_times": ["melt and quench of 2 cells with the learned potential PET-MAD, 64 runs (160 atoms): 2,497 to 6,176 s each on 4 vCPUs (AMD EPYC, Intel Xeon).", "r²SCAN relaxation, 125 runs (160 atoms): 102 to 936 s each on 16 vCPUs (AMD EPYC, Intel Xeon).", "HSE06 single point, 4 runs (160 atoms): 386 to 855 s each on 16 vCPUs (AMD EPYC, Intel Xeon)."]}